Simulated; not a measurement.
{"formula": "Ta2VTe4", "space_group": "C2/m", "property": "altermagnetism and spin splitting", "method": {"name": "r²SCAN", "program": "dft", "known_error": "Its classing of a given order agreed with a second analysis for all 137 antiferromagnets in our tests, so it is as sure as the calculated order and structure."}, "notes": ["The values leave out spin–orbit coupling.", "The remaining notes are on the crystal's structure and ground state.", "A non-collinear magnetic order, of which none was calculated, may be lower.", "r²SCAN can give a metal moments that are too large, or that the real one lacks, and can choose the wrong order."], "caution": "The crystal's structure or ground state is in some doubt; see the notes after the results.", "values": {"is_altermagnet": false, "largest_spin_moment_within_a_sphere_μB": 2.36}, "structure": {"cell": {"a": 14.913, "b": 3.746, "c": 6.752, "beta": 115.82}, "sites": [["Ta", "4i", 0.2549, 0, 0.3299], ["V", "2a", 0, 0, 0], ["Te", "4i", 0.1003, 0, 0.4503], ["Te", "4i", 0.3588, 0, 0.0198]], "relaxed_in": "r²SCAN", "starting_structure": "a calculated one from the Alexandria database"}, "ground_state": {"method": "r²SCAN", "program": "dft", "energy_above_hull_meV_per_atom": 34, "magnetic_order": "antiferromagnetic"}, "notes_on_the_results": {"notes": ["In the calculated order, spins are opposed in all of the V–V pairs at 3.75 Å. The real crystal's pattern can be another.", "It isn't an altermagnet, since a translation takes one spin's atoms to the other's, which makes the two spins' bands the same at every k-point. None of the orders that were searched is one.", "The remaining notes are on the crystal's structure and ground state.", "In its magnetic order, a distortion shifts atoms by up to 0.01 Å, which is averaged out in the structure that is given."]}}